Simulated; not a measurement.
{"formula": "C14H9MnO7", "space_group": "P-1", "property": "Bader charges", "method": {"name": "r²SCAN+rVV10, with Bader's analysis of the density", "program": "our DFT code", "known_error": "In our tests on over 100 crystals, our DFT code's and VASP's mean charges of an element differed by 0.01 e in the median, and by about 0.3 e at most, in perchlorates, where our DFT code's match a calculation with all the electrons."}, "notes": ["Sites are numbered by element in the order of the structure's list, and are given only where an element's atoms differ by 0.05 e or more.", "A Bader charge is not an oxidation state: in a salt it's usually smaller, and in an alloy it also counts how the atoms share the space.", "Our own script averages the atoms' charges, and gives any maximum of the density on a bond between two like atoms of a non-metal or metalloid to those atoms.", "The remaining notes are on the crystal's structure and ground state.", "In a crystal of molecules, the gap in r²SCAN+rVV10 was typically 35 to 45% narrower than by G₀W₀ in our tests."], "structure": {"cell": {"a": 8.983, "b": 9.538, "c": 9.725, "alpha": 68.73, "beta": 65.16, "gamma": 69.6}, "sites": [["Mn", "2i", 0.1546, 0.3089, 0.2476], ["H", "2i", 0.1216, 0.8921, 0.107], ["H", "2i", 0.1684, 0.692, 0.2099], ["H", "2i", 0.1875, 0.1217, 0.7284], ["H", "2i", 0.3155, 0.771, 0.0288], ["H", "2i", 0.2984, 0.878, 0.6414], ["H", "2i", 0.3572, 0.1932, 0.8263], ["H", "2i", 0.4109, 0.5038, 0.4248], ["H", "2i", 0.389, 0.6189, 0.6518], ["H", "2i", 0.4753, 0.3119, 0.5345], ["C", "2i", 0.0292, 0.5304, 0.7334], ["C", "2i", 0.0708, 0.2292, 0.1634], ["C", "2i", 0.0817, 0.1778, 0.4414], ["C", "2i", 0.2192, 0.7934, 0.1385], ["C", "2i", 0.2829, 0.3973, 0.052], ["C", "2i", 0.2956, 0.8317, 0.2264], ["C", "2i", 0.3084, 0.0468, 0.7336], ["C", "2i", 0.3749, 0.1458, 0.2469], ["C", "2i", 0.3696, 0.9106, 0.6866], ["C", "2i", 0.3987, 0.3265, 0.3516], ["C", "2i", 0.4037, 0.0876, 0.7882], ["C", "2i", 0.4405, 0.0071, 0.2047], ["C", "2i", 0.4746, 0.1839, 0.3026], ["C", "2i", 0.4782, 0.3861, 0.4179], ["O", "2i", 0.0125, 0.1847, 0.1065], ["O", "2i", 0.0527, 0.0877, 0.5589], ["O", "2i", 0.1452, 0.4282, 0.7249], ["O", "2i", 0.2568, 0.4, 0.3397], ["O", "2i", 0.3075, 0.7598, 0.3534], ["O", "2i", 0.3727, 0.4431, 0.9301], ["O", "2i", 0.3522, 0.9637, 0.1438]], "relaxed_in": "r²SCAN+rVV10", "starting_structure": "a measured one from the Crystallography Open Database"}, "values": {"mean_charges_e": {"Mn": 1.17, "H": 0.08, "C": 0.47, "O": -1.2}, "charges_of_unlike_sites_e": {"C1": 0.97, "C2": 0.96, "C3": 1.03, "C4": -0.03, "C5": 1.0, "C6": 1.61, "C7": -0.01, "C8": -0.17, "C9": -0.03, "C10": 0.85, "C11": 0.0, "C12": 0.43, "C13": -0.03, "C14": -0.05, "O1": -1.21, "O2": -1.2, "O3": -1.21, "O4": -1.16, "O5": -1.24, "O6": -1.2, "O7": -1.17}, "mean_basin_volumes_Å3": {"Mn": 8.1, "H": 6.5, "C": 9.8, "O": 18.4}}, "ground_state": {"method": "r²SCAN+rVV10", "program": "our DFT code", "energy_above_hull_meV_per_atom": 307, "magnetic_order": "none"}, "notes_on_the_results": {"notes": ["The basins leave out 3% of the cell, where the density is under 0.001 electrons per bohr³.", "The remaining notes are on the crystal's structure and ground state.", "Its volume ends 7% smaller than in the measured structure from which it began. The calculation leaves out thermal and zero-point expansion."]}, "run_times": {"this_property": ["Our DFT code, r²SCAN+rVV10 single point with Bader charges (62 atoms, 72 k-points): 85 s on 16 vCPUs (Intel Xeon)."]}}